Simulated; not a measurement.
{"formula": "Ti3Pt", "space_group": "Pm-3n", "property": "surface energy and work function", "of": {"face": "(1 0 0)", "terminations": ["Ti, with Ti2Pt at 1.26 Å beneath it as cut", "Ti2Pt, with Ti at 1.26 Å beneath it as cut"]}, "method": {"name": "r²SCAN on a slab", "program": "dft", "known_error": "In our r²SCAN tests on four faces of Fe and Ni, work functions were 0.25 to 1.0 eV too low, and Fe's mean surface energy matched measurement; other magnets' are untested."}, "notes": ["The slab was started in the crystal's magnetic order, and no other was tried at the face.", "The surface stress is rough: in our test on one face of a metal, it went from 0.8 to 1.9 N/m with the mesh and the thickness.", "The moments are sizes, for each element's outermost atoms, however deep those lie. Each is within a sphere whose radius is about 0.4 of its atom's shortest bond, so a change in that bond at the face changes the value by that alone.", "The cut breaks 35.5 Ti–Ti (2.52 to 3.08 Å) and 23.7 Ti–Pt (2.81 Å) bonds per nm², for the two new faces together.", "The slab's two sides differ, so its energy and stress are their means, and any pair of numbers is in the order of the terminations.", "The slab is bare and stoichiometric. A learned potential (PET-OMat) chose its cut and starting positions, from which r²SCAN relaxed it, with its middle held. A reconstruction may have been missed, and no other thickness was tried.", "The values leave out spin–orbit coupling."], "caution": "Some of these results are doubtful; see the notes after them.", "values": {"mean_surface_energy_J_per_m2": 2.24, "work_function_eV": [3.4, 4.27], "mean_tensile_surface_stress_averaged_over_directions_N_per_m": 2.5, "outer_atoms_move_out_from_slab_middle_A": [{"Ti": -0.01}, {"Ti": -0.1, "Pt": -0.17}], "moment_within_spheres_of_topmost_atoms_μB": [{"Ti": 0.96}, {"Ti": 0.1}], "their_moment_within_spheres_in_the_crystal_μB": [{"Ti": 0.39}, {"Ti": 0.39}]}, "structure": {"cell": {"a": 5.034}, "sites": [["Ti", "6c", 0.25, 0, 0.5], ["Pt", "2a", 0, 0, 0]], "relaxed_in": "r²SCAN", "starting_structure": "a measured one from the Crystallography Open Database", "slab": {"atoms": 24, "thickness_A": 15.1, "surface_cell": {"a": 5.03, "b": 5.03, "gamma": 90.0}}}, "ground_state": {"method": "r²SCAN", "program": "dft", "energy_above_hull_meV_per_atom": 0, "magnetic_order": "ferrimagnetic", "kind_of_order_is_decided_in_this_method": false}, "notes_on_the_results": {"notes": ["The final run, on a finer mesh than the relaxation's, leaves forces of up to 0.18 eV/Å, so the moves are rough.", "Another cut of this face, which the learned potential puts about as low or lower, wasn't calculated to the end or failed a check.", "The remaining notes are on the crystal's structure and ground state.", "The magnetic order is undecided, since the lowest states are too close to rank with confidence. DFT often gives a metal weak moments that the real one lacks, so this one's may not be real."]}, "run_times": {"this_property": ["The learned potential PET-OMat, first guess at the structure, which DFT may not use (8 atoms): 7 s on 4 vCPUs (Intel Xeon).", "The learned potential PET-OMat, screening and relaxations of candidate slabs, 3 runs (at most 96 atoms): from 36 s (1 face) to 99 s (8 faces) on 16 vCPUs, summing to 3.0 min.", "r²SCAN relaxation in a fixed cell, 3 runs (spin-polarised, cell with vacuum): from 17 min (24 atoms, 64 k-points, 6 steps) to 1.8 h (48 atoms, 36 k-points, 10 steps) on 16 vCPUs, summing to 3.3 h.", "r²SCAN relaxation in a fixed cell (24 atoms, 48 k-points, spin-polarised, cell with vacuum, 5 steps): 24 min on 32 vCPUs (AMD EPYC).", "r²SCAN single point, with its SCF unconverged, 4 runs (spin-polarised, cell with vacuum): from 8.7 min (24 atoms, 121 k-points) to 38 min (48 atoms, 64 k-points) on 16 vCPUs (AMD EPYC), summing to 85 min.", "r²SCAN single point, 4 runs (spin-polarised, cell with vacuum): from 11 min (24 atoms, 88 k-points) to 2.0 h (48 atoms, 64 k-points) on 32 vCPUs, summing to 4.1 h.", "r²SCAN single point, 4 runs (spin-polarised): from 56 s (16 atoms, 832 k-points) to 2.0 min (8 atoms, 1,672 k-points) on 16 vCPUs, summing to 5.6 min.", "r²SCAN relaxation in a fixed cell, with its SCF unconverged, 6 runs (spin-polarised, cell with vacuum): from 15 min (24 atoms, 48 k-points) to 84 min (48 atoms, 32 k-points) on 16 vCPUs, summing to 5.2 h.", "r²SCAN relaxation in a fixed cell, out of memory, 2 runs (spin-polarised, cell with vacuum): 6 s (64 atoms, 18 k-points) and 9 s (48 atoms, 32 k-points) on 32 vCPUs (Intel Xeon).", "r²SCAN relaxation in a fixed cell, unfinished (48 atoms, 24 k-points, spin-polarised, cell with vacuum): 5.0 h on 32 vCPUs (AMD EPYC).", "Together these used 467 vCPU-hours.", "These runs were for 7 cuts of its faces together."]}}